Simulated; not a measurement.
{"formula": "Sc2Se2S", "space_group": "C2/m", "property": "point defect", "of": {"defect": "S vacancy"}, "method": {"name": "DD-RSH-CAM supercell at one k-point, with the atoms held where r²SCAN left them after a search in PBEsol, and corrected for its size", "program": "VASP 6.6.1, with our DFT code for the band gap and the permittivities, and pydefect 0.10.1 for the correction", "known_error": "Seven anion vacancies' levels were 0.2 eV from measured ones on average."}, "notes": ["Charges from +2 to 0 were calculated, in a supercell of 50 atoms whose images lie 10.5 Å apart. There, at one mean-value k-point, away from Γ, VASP relaxed five defect structures with PBEsol, and then, with r²SCAN, the best at each charge that the defect held. A relaxation stops, often at its first step in the second functional, once it is predicted to gain under 4 meV more in the first or 8 meV in the second, and that gain is counted. One that runs out of steps may have up to 50 meV left. The size correction (after Kumagai and Oba) uses a static permittivity of 21 to 25 by axis."], "caution": "Some of these results are doubtful; see the notes after them.", "values": {"stable_charges": null, "transition_levels": null}, "structure": {"cell": {"a": 6.524, "b": 11.458, "c": 6.487, "beta": 107.19}, "sites": [["Sc", "2a", 0, 0, 0], ["Sc", "2d", 0, 0.5, 0.5], ["Sc", "4g", 0, 0.3376, 0], ["Se", "8j", 0.2422, 0.164, 0.252], ["S", "4i", 0.2746, 0, 0.7685]], "relaxed_in": "r²SCAN", "starting_structure": "a calculated one, made by putting other elements into a structure from the Materials Project or the Crystallography Open Database and relaxing it with the learned potential PET-OMat"}, "ground_state": {"method": "r²SCAN", "program": "our DFT code", "energy_above_hull_meV_per_atom": 8, "magnetic_order": "none"}, "notes_on_the_results": {"notes": ["VASP then ran DD-RSH-CAM on two of the defect's structures and on the perfect cell, with the atoms held. Those are the states that were stable in r²SCAN or might become so, and the hybrid hasn't tested any other charge. The valence-band top is the perfect cell's highest level, moved by r²SCAN's step from its k-point to the true top, and the gap of 1.8 eV is DD-RSH-CAM's by our DFT code. DD-RSH-CAM's share of exact exchange falls from 100% at short range to 12% at long range, which is the inverse of the crystal's electronic permittivity, and is half way between at 0.4 Å.", "Its levels in DD-RSH-CAM aren't settled, since at a charge of +1 a carrier has a wide orbital, which in so small a cell gains up to 0.2 eV too much by exchange with itself.", "Counting from the valence-band top, the study from r²SCAN's energies, in HSE06's gap of 1.5 eV, has (+2/+1) shallow, about 0.049 eV from the conduction-band bottom by a hydrogen-like model; (+1/0) shallow, about 0.012 eV from the conduction-band bottom by a hydrogen-like model.", "These further numbers aren't settled. By DD-RSH-CAM's own states, at +2 and +1, (+2/+1) lies 0.08 eV below the conduction-band bottom. The energy of so spread an electron depends on the cell. At its one k-point, the perfect crystal's lowest empty level lies 0.45 eV above the conduction-band bottom, and the electron gains up to 0.21 eV by exchange with itself.", "The remaining notes are on the crystal's structure and ground state.", "At its size, the gap in r²SCAN is typically 20 to 40% too narrow, by our tests, and can be under half the real one."]}, "run_times": {"this_property": ["Our DFT code, r²SCAN DFPT permittivity and Born charges with their ground state (10 atoms, 80 k-points, further k-points of its own for the field's response): 56 s on 16 vCPUs (AMD EPYC).", "Our DFT code, RPA@r²SCAN dielectric matrix at one q-point with its ground state (10 atoms, 3 k-points, 966 empty bands, 150 eV screening cutoff): 11 s on 16 vCPUs (AMD EPYC).", "Our DFT code, DD-RSH-CAM single point (10 atoms, 80 k-points): 1.7 min on 16 vCPUs (Intel Xeon 6975P-C).", "Our DFT code, DD-RSH-CAM's screened stand-in single point with band energies (10 atoms, 80 k-points, bands at 2 k-points): 2.4 min on 16 vCPUs (Intel Xeon).", "Our DFT code, r²SCAN single point (10 atoms, 36 k-points): 5 s on 4 vCPUs (AMD EPYC 9R45).", "Our DFT code, HSE06 single point with band energies (10 atoms, 80 k-points, bands at 2 k-points): 2.6 min on 16 vCPUs (Intel Xeon).", "Our DFT code, r²SCAN single point with band energies (10 atoms, 100 k-points, bands at 4 k-points): 13 s on 4 vCPUs (Intel Xeon 6975P-C).", "Our DFT code, r²SCAN DFPT Γ-point phonons, permittivity and Born charges with their ground state (10 atoms, 80 k-points, further k-points of its own for the field's response): 3.5 min on 4 vCPUs (Intel Xeon Gold 6455B).", "pydefect, finite-size charge corrections, 6 runs: 2 to 4 s each on 4 vCPUs, summing to 18 s.", "Its runs, timed or not, include those on the perfect crystal, and the semilocal search for the defect's structures."]}}